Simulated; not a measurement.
{"formula": "Y3ScO6", "space_group": "R-3", "property": "point defect", "of": {"defect": "interstitial O"}, "method": {"name": "r²SCAN supercell at one k-point, searched from several starting structures in PBEsol, relaxed in VASP, given its energies by single points in our DFT code, corrected for its size, and set against HSE06's band edges, with VASP's changes of energy in a larger supercell of 180 atoms", "program": "VASP 6.6.1 for the supercells' structures, with our DFT code for their energies, our DFT code for the band edges and the permittivity, and pydefect 0.10.1 for the correction", "known_error": "This sort of defect wasn't checked systematically, but donors' levels deeper than 0.1 eV were 0.4 eV from measured ones on average, and anion vacancies' 0.6 eV; formation energies were 0.5 eV off for Schottky and Frenkel pairs, nearly all in halides, and a like calculation of neutral oxygen vacancies was 0.8 eV off; those tests had no larger supercell. All those tests but the oxygen vacancies' had VASP's energies for the supercells, and not our DFT code's. The cells weren't relaxed again in our DFT code, which would usually change the energies only slightly. A capture's relaxation and emission peak are more sensitive to that."}, "notes": ["Charges from +2 to −2 were calculated, in a supercell of 80 atoms whose images lie 11.0 Å apart. There, at one mean-value k-point, away from Γ, VASP relaxed 31 defect structures with PBEsol, and then, with r²SCAN, the best at each charge that the defect held. A relaxation stops, often at its first step in the second functional, once it is predicted to gain under 4 meV more in the first or 8 meV in the second, and that gain is counted. One that runs out of steps may have up to 50 meV left. The size correction (after Kumagai and Oba) uses a static permittivity of 12.2 to 13.6 by axis.", "Each charge's spin was chosen in PBEsol, at a k-point that splits degenerate levels, so a higher one may be the true one. Only its likeliest places were calculated, so a lower one may have been missed. Only the nearest neighbours are listed, so longer bonds may be left out. HSE06 often makes so wide a gap too narrow, by a few tenths of an eV or, in the widest, by over 2 eV, so levels may lie further from one edge or both than is given, and one just inside the true gap may be missed. The edges' error also passes into the formation energies of charged states, and of those with a shallow or localised carrier.", "The remaining notes are on the crystal's structure and ground state.", "The gap in r²SCAN is typically 20 to 30% too narrow, by our tests."], "structure": {"cell": {"a": 9.444, "c": 10.956}, "sites": [["Y", "18f", 0.0412, 0.267, 0.2058], ["Sc", "3a", 0, 0, 0], ["Sc", "3b", 0, 0, 0.5], ["O", "18f", 0.0278, 0.1856, 0.8797], ["O", "18f", 0.0274, 0.2092, 0.4033]], "relaxed_in": "r²SCAN", "starting_structure": "a calculated one from the Materials Cloud three-dimensional crystals database, as copied in the data set Massive Atomic Diversity"}, "values": {"host_band_gap_eV": 6.22, "stable_charges": [1, 0, -2], "transition_levels": [{"charges": "+1/0", "above_valence_band_eV": 0.95, "below_conduction_band_eV": 5.27}, {"charges": "0/-2", "above_valence_band_eV": 2.45, "below_conduction_band_eV": 3.76}], "formation_energy_with_fermi_level_at_valence_band_top_eV": {"+2": 0.97, "+1": 0.95, "0": 1.9, "-1": 4.82, "-2": 6.81}, "formation_energy_with_fermi_level_in_mid_gap_eV": 0.59, "growth_for_these_energies": {"favours_the_defect": "most", "chemical_potentials_from_elements_at_0_K_eV": {"O": -1.1}, "in_equilibrium_with": ["O₂ gas at 1000 K and 1 bar"]}, "opposite_growth": {"chemical_potentials_from_elements_at_0_K_eV": {"O": -6.46}, "in_equilibrium_with": ["elemental Sc", "elemental Y"], "adds_to_formation_energy_eV": 5.35}, "unpaired_electrons": {"+1": 1, "0": 0, "-2": 0}, "capture_of_a_carrier": {"charge_before": 0, "captures": "electron", "zero_phonon_line_eV": 3.29, "relaxation_energy_eV": null, "mean_phonon_energy_meV": null, "huang_rhys_factor": null, "classical_barrier_to_nonradiative_capture_eV": null, "emission_peak_if_radiative_eV": null, "emission_width_at_300_K_eV": null}}, "ground_state": {"method": "r²SCAN", "program": "our DFT code", "energy_above_hull_meV_per_atom": 0, "magnetic_order": "none"}, "notes_on_the_results": {"notes": ["Aligned by the mean electrostatic potential, HSE06's valence-band top lies 0.74 eV below r²SCAN's, and its conduction-band bottom 0.29 eV above r²SCAN's, whose gap is 5.19 eV with the supercell's settings. Unless it is said below, a deep level stays put while those edges move, so its depth changes by that edge's shift.", "The formation energies and levels are from single points in our DFT code with r²SCAN, at the same k-point, on the structures that VASP relaxed: the perfect cell's and the defect's at charges of +2, +1, 0, −1 and −2. The elements' energies are our DFT code's too, as the chemical potentials are. The structures, the spins, the orbitals that decide which states count, the changes in the larger supercell and the relaxation that follows a capture are VASP's. So are r²SCAN's own gap and band edges above, and the energy by which the perfect crystal traps a carrier, which therefore compares only roughly with the energies here.", "With r²SCAN, VASP also relaxed the states that are stable or nearly so in a larger supercell, of 180 atoms whose images lie 14.5 Å apart, and corrected them likewise. That changed their energies by −0.18 eV at +2, −0.04 eV at +1, −0.01 eV at 0, +0.03 eV at −1 and +0.06 eV at −2. The results include those changes, while the structures, the relaxation that follows a capture and any other state's energy are the first cell's. Counting from the valence-band top, the first cell alone gave (+1/0) at 0.93 eV; (0/−2) at 2.42 eV.", "The level (0/−2) takes more than one electron at once (negative U), and there the charge −1 lies 0.47 eV higher.", "At a charge of −2, it has 1 Sc at 2.06 Å and 3 Y at 2.26 Å. At a charge of 0, it has 1 O at 1.51 Å. At a charge of +1, with one unpaired electron and 71% of the atoms' spin on two O, it has 1 O at 1.37 Å.", "At a charge of +2 it or the atoms near it can rearrange, but the best such structure that was found misses being stable by 0.02 eV where it comes nearest: it has 1 O at 1.44 Å.", "From its element at 0 K, whatever else that would form, it costs 1.10 eV less.", "At a charge of 0 the defect can capture an electron from the conduction-band bottom, which frees 3.29 eV. The energy that the atoms then give to phonons is uncertain, since before they move the captured carrier may lie partly in a band, so it isn't given, and nor is what follows from it. Any error in HSE06's gap passes into these energies. This capture is at the level (0/−1), 2.92 eV above the valence-band top and 3.29 eV below the conduction-band bottom. That isn't among the levels above, since the state at a charge of −1 misses being stable by 0.47 eV where it comes nearest. In that state, with one unpaired electron and 60% of the atoms' spin on one O, it has 3 Y at 2.26 to 2.37 Å, 6 O at 2.35 to 2.61 Å and 1 Sc at 2.36 Å. The electron is taken from its band's edge, though by this method it first traps itself in this crystal, by 0.56 eV, which would lower the zero-phonon line by as much.", "O₂ is taken as no richer than at 1000 K and 1 bar, and all else is at 0 K. With the Fermi level less than 2.81 eV below the conduction-band bottom its energy is below zero, so it would form until it had pushed the Fermi level back."]}, "run_times": {"this_property": ["Our DFT code, r²SCAN single point, 7 runs: from 10 s (20 atoms, 54 k-points) to 84 s (81 atoms, 1 k-point, spin-polarised, charged cell) on 4 vCPUs (Intel Xeon), summing to 5.2 min.", "Our DFT code, HSE06 single point with band energies (20 atoms, 3×3×3 k-mesh, bands at 6 k-points): 87 s on 16 vCPUs (AMD EPYC).", "Our DFT code, r²SCAN single point with band energies (20 atoms, 81 k-points, bands at 4 k-points): 8 s on 4 vCPUs (AMD EPYC 9R45).", "Our DFT code, r²SCAN DFPT Γ-point phonons, permittivity and Born charges with their ground state (20 atoms, 54 k-points, further k-points of its own for the field's response): 1.7 min on 16 vCPUs (Intel Xeon).", "pydefect, finite-size charge corrections, 32 runs: 2 to 3 s each on 4 vCPUs (AMD EPYC), summing to 79 s.", "Its runs, timed or not, include those on the perfect crystal, and any on an element, but not those behind its hull of competing phases."]}}